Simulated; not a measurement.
{"formula": "Fr2NiCl4", "space_group": "I4/mmm", "property": "refractive index and optical absorption", "method": {"name": "r²SCAN+U+rVV10 by independent particles, moved to HSE06's gap, without excitons, local fields, phonons or spin–orbit coupling", "program": "dft", "known_error": "We have no test on magnets, and in our tests on 54 other crystals with direct gaps over 1.2 eV, it missed the refractive index measured below the gap by 3% on average."}, "notes": ["In a magnet one shift for all transitions is crude, and those within an ion's own shell, which colour many such crystals, are missing.", "The onsets share the error of HSE06's gap. In our tests on 44 magnetic insulators of 3d metals, HSE06 missed the measured gap, mostly an edge of absorption, by 0.7 eV on average, and was usually too wide.", "The remaining notes are on the crystal's structure and ground state.", "Nearly all the compounds of Fr from which the hull is built are copies of like elements' compounds, so a missing competing phase is likelier than usual.", "In our tests on five chlorides and bromides, the gap in r²SCAN with a U was up to 1.5 eV too narrow.", "r²SCAN+U+rVV10 can choose the wrong magnetic order, or give one to a crystal that really has none."], "values": {"refractive_index_at_long_wavelengths": 1.78, "electronic_permittivity": 3.17, "refractive_index_at_589_nm": 1.81, "refractive_index_at_589_nm_by_polarisation": {"across c": 1.82, "along c": 1.8}, "birefringence_at_long_wavelengths": 0.013, "birefringence_at_589_nm": 0.022, "abbe_number": 31, "onset_of_direct_absorption_at_1_per_μm_eV": 4.24, "onset_above_band_gap_eV": 0.18, "onset_of_direct_absorption_at_10_per_μm_eV": 4.31, "direct_absorption_at_589_nm_per_μm": 0, "efficiency_of_an_ideal_solar_cell_0.5_μm_thick_by_direct_absorption_percent": 0.0}, "structure": {"cell": {"a": 5.025, "c": 16.814}, "sites": [["Fr", "4e", 0, 0, 0.3533], ["Ni", "2a", 0, 0, 0], ["Cl", "4c", 0, 0.5, 0], ["Cl", "4e", 0, 0, 0.1409]], "relaxed_in": "r²SCAN+U+rVV10 (U = 2.4 eV on Ni)", "starting_structure": "a guess, made by putting other elements into another crystal's structure, with its cell estimated from like compounds, by learned potentials and a fit to DFT's volumes"}, "ground_state": {"method": "r²SCAN+U+rVV10", "program": "dft", "energy_above_hull_meV_per_atom": 41, "magnetic_order": "antiferromagnetic"}, "notes_on_the_results": {"notes": ["Every transition is moved up by 1.02 eV, which makes the least direct gap 4.17 eV, as in HSE06. The band gap in HSE06 is 4.06 eV, and without phonons nothing is absorbed between the two.", "The transition across r²SCAN+U+rVV10's least direct gap is forbidden or nearly so: its Kane energy 2|p|²/m is under 0.01 eV. No transition at that point up to 3.0 eV higher has a mean Kane energy of 1 eV.", "Some polarisation reaches 1 per μm at 4.23 eV, and at 4.48 eV all of them do, a spread of 0.25 eV. By axis, it is first reached at 4.23 eV across c and 4.48 eV along c.", "Up to 11 eV, the mean ε₂, smoothed by 0.1 eV, has peaks of 2.1 at 4.5 eV, 0.94 at 5.5 eV, 1.2 at 6.5 eV and 4.1 at 9.8 eV."]}, "run_times": {"this_property": ["HSE06 single point with band energies (14 atoms, 15 k-points, bands at 10 k-points, spin-polarised): 40 s on 32 vCPUs (Intel Xeon).", "r²SCAN+U+rVV10 single point with independent-particle optics, 2 runs (14 atoms, 120 k-points, spin-polarised): 37 s (1 k-point for the optics, 42 empty bands) and 14 min (85 empty bands, k·p interpolation between the k-points) on 16 vCPUs (Intel Xeon).", "Together these used 4.1 vCPU-hours."]}}